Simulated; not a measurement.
{"formula": "SrFe(CO3)2", "space_group": "P-1", "property": "infrared spectrum", "method": {"name": "r²SCAN+U (U = 2.5 eV on Fe), from the harmonic vibrations at Γ and the Born charges, with those charges from Berry phases, and with the electronic permittivity in HSE06", "program": "dft", "known_error": "In our tests of r²SCAN on 200 measured infrared and Raman lines of 41 crystals, half of the frequencies were within 1.6% and nine in ten within 7%, soft ones worst, but no intensity was compared with a measurement; none of those tests was on a magnet."}, "notes": ["In our tests HSE06's electronic permittivity was 5% below the measured one in MnO, and 7 to 25% below PBEsol+U's in four oxides.", "By symmetry, the optical modes are 12Ag, seen in Raman spectra alone; and 15Au, seen in infrared spectra alone.", "Only a few kinds of bond are examined in naming a mode's motion, so it may also stretch others.", "The lines are at their harmonic, transverse frequencies. Stability away from Γ wasn't calculated. Intensities are areas, averaged over directions and for a mole of the formula as it's written. A relative one has the largest as 100, and is null where symmetry forbids the line. Only the main shares of the kinetic energy are given.", "The remaining notes are on the crystal's structure and ground state.", "In our tests on oxides, the gap in r²SCAN with a U missed measured ones by 0.5 eV on average, and was about as often too wide as too narrow.", "r²SCAN+U can choose the wrong magnetic order, or give one to a crystal that really has none.", "With a U, an order of the d orbitals can distort a crystal far more than it really does."], "caution": "Some of these results are doubtful; see the notes after them.", "structure": {"cell": {"a": 4.911, "b": 4.92, "c": 6.208, "alpha": 90.62, "beta": 112.41, "gamma": 118.47}, "sites": [["Sr", "1a", 0, 0, 0], ["Fe", "1g", 0, 0.5, 0.5], ["C", "2i", 0.4771, 0.2413, 0.7221], ["O", "2i", 0.2402, 0.2909, 0.7205], ["O", "2i", 0.243, 0.527, 0.2706], ["O", "2i", 0.4381, 0.9658, 0.731]], "relaxed_in": "r²SCAN+U (U = 2.5 eV on Fe)", "starting_structure": "a calculated one from the Open Quantum Materials Database"}, "values": {"infrared_active_lines": 15, "strongest_line_cm-1": 1431, "its_intensity_km_per_mol": 3106, "total_intensity_km_per_mol": 7688, "highest_polar_longitudinal_frequency_cm-1": 1581, "lines": [{"frequency_cm-1": 78, "symmetry": "Au", "relative_intensity": 3, "raman_active": false, "kinetic_energy": "O 64%, Sr 29%"}, {"frequency_cm-1": 92, "symmetry": "Au", "relative_intensity": 3, "raman_active": false, "kinetic_energy": "O 52%, Sr 40%"}, {"frequency_cm-1": 109, "symmetry": "Au", "relative_intensity": 3, "raman_active": false, "kinetic_energy": "O 49%, Sr 39%"}, {"frequency_cm-1": 143, "symmetry": "Ag", "relative_intensity": null, "raman_active": true, "kinetic_energy": "O 86%", "motion": "shifts CO₃ groups"}, {"frequency_cm-1": 153, "symmetry": "Ag", "relative_intensity": null, "raman_active": true, "kinetic_energy": "O 86%", "motion": "shifts CO₃ groups"}, {"frequency_cm-1": 171, "symmetry": "Ag", "relative_intensity": null, "raman_active": true, "kinetic_energy": "O 93%", "motion": "turns CO₃ groups"}, {"frequency_cm-1": 182, "symmetry": "Au", "relative_intensity": 3, "raman_active": false, "kinetic_energy": "Fe 51%, O 28%, Sr 20%"}, {"frequency_cm-1": 185, "symmetry": "Au", "relative_intensity": 2, "raman_active": false, "kinetic_energy": "O 39%, Fe 39%, Sr 21%"}, {"frequency_cm-1": 219, "symmetry": "Au", "relative_intensity": 0, "raman_active": false, "kinetic_energy": "Fe 45%, Sr 36%, O 18%"}, {"frequency_cm-1": 271, "symmetry": "Au", "relative_intensity": 11, "raman_active": false, "kinetic_energy": "O 59%, Fe 29%", "motion": "stretches Fe–O"}, {"frequency_cm-1": 271, "symmetry": "Ag", "relative_intensity": null, "raman_active": true, "kinetic_energy": "O 95%", "motion": "turns CO₃ groups"}, {"frequency_cm-1": 282, "symmetry": "Ag", "relative_intensity": null, "raman_active": true, "kinetic_energy": "O 96%", "motion": "turns CO₃ groups"}, {"frequency_cm-1": 288, "symmetry": "Au", "relative_intensity": 7, "raman_active": false, "kinetic_energy": "O 66%, Fe 21%", "motion": "stretches Fe–O"}, {"frequency_cm-1": 318, "symmetry": "Au", "relative_intensity": 10, "raman_active": false, "kinetic_energy": "O 57%, Fe 34%", "motion": "stretches Fe–O"}, {"frequency_cm-1": 337, "symmetry": "Ag", "relative_intensity": null, "raman_active": true, "kinetic_energy": "O 83%, C 17%", "motion": "shifts CO₃ groups"}, {"frequency_cm-1": 697, "symmetry": "Ag", "relative_intensity": null, "raman_active": true, "kinetic_energy": "O 92%", "motion": "bends CO₃ groups"}, {"frequency_cm-1": 705, "symmetry": "Au", "relative_intensity": 0, "raman_active": false, "kinetic_energy": "O 92%", "motion": "bends CO₃ groups"}, {"frequency_cm-1": 711, "symmetry": "Ag", "relative_intensity": null, "raman_active": true, "kinetic_energy": "O 93%", "motion": "bends CO₃ groups"}, {"frequency_cm-1": 716, "symmetry": "Au", "relative_intensity": 0, "raman_active": false, "kinetic_energy": "O 91%", "motion": "bends CO₃ groups"}, {"frequency_cm-1": 854, "symmetry": "Au", "relative_intensity": 4, "raman_active": false, "kinetic_energy": "C 79%, O 21%", "motion": "bends CO₃ groups"}, {"frequency_cm-1": 860, "symmetry": "Ag", "relative_intensity": null, "raman_active": true, "kinetic_energy": "C 76%, O 24%", "motion": "bends CO₃ groups"}, {"frequency_cm-1": 1096, "symmetry": "Au", "relative_intensity": 0, "raman_active": false, "kinetic_energy": "O 100%", "motion": "stretches C–O symmetrically"}, {"frequency_cm-1": 1097, "symmetry": "Ag", "relative_intensity": null, "raman_active": true, "kinetic_energy": "O 100%", "motion": "stretches C–O symmetrically"}, {"frequency_cm-1": 1389, "symmetry": "Au", "relative_intensity": 100, "raman_active": false, "kinetic_energy": "C 74%, O 26%", "motion": "stretches C–O antisymmetrically"}, {"frequency_cm-1": 1400, "symmetry": "Ag", "relative_intensity": null, "raman_active": true, "kinetic_energy": "C 74%, O 26%", "motion": "stretches C–O antisymmetrically"}, {"frequency_cm-1": 1431, "symmetry": "Au", "relative_intensity": 100, "raman_active": false, "kinetic_energy": "C 73%, O 27%", "motion": "stretches C–O antisymmetrically"}, {"frequency_cm-1": 1455, "symmetry": "Ag", "relative_intensity": null, "raman_active": true, "kinetic_energy": "C 74%, O 26%", "motion": "stretches C–O antisymmetrically"}]}, "ground_state": {"method": "r²SCAN+U", "program": "dft", "energy_above_hull_meV_per_atom": 22, "magnetic_order": "antiferromagnetic"}, "notes_on_the_results": {"notes": ["The second strongest line, at 1389 cm⁻¹, is 100% as strong as the strongest, so a small error could make them change places.", "The Born charges, as means over directions and each element's atoms, are 2.55 for Sr, 2.42 for Fe, 2.32 for C and −1.60 for O. A line's dipole needn't follow from the mean Born charges, since their principal values run from 0.26 to 3.36 for C and from −2.75 to −0.76 for O.", "The remaining notes are on the crystal's structure and ground state.", "The crystal's relaxation began in space group R-3m with 10 atoms in the primitive cell, and didn't keep that symmetry.", "The pattern of the opposed spins is in doubt, since the order that was lowest in rougher runs seems to lack a change of structure by which the ground state gained."]}, "run_times": {"this_property": ["r²SCAN+U finite-difference Γ-point phonons with their ground state (20 atoms, 48 k-points, spin-polarised): 17 min on 16 vCPUs (Intel Xeon).", "r²SCAN+U single point with Berry-phase polarisation, 31 runs (20 atoms, 60 k-points, spin-polarised): 9 to 42 s each on 16 vCPUs, summing to 15 min.", "HSE06 single point (20 atoms, 18 k-points, spin-polarised): 6.5 min on 16 vCPUs (Intel Xeon).", "HSE06 DFPT permittivity and Born charges with their ground state (20 atoms, 18 k-points, further k-points of its own for the field's response, spin-polarised): 4.7 min on 32 vCPUs (Intel Xeon).", "Together these used 13 vCPU-hours."]}}